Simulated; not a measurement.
{"formula": "Tb3Fe5O12", "space_group": "Ia-3d", "property": "the elastic constants, and the bulk, shear and Young's moduli", "method": {"name": "small strains, starting from the crystal as relaxed in AM05", "program": "VASP 6.6.1", "run_in": "AM05", "as_run": ["VASP strained the relaxed crystal, in AM05."], "in_general": "The cell is strained slightly along each independent direction, its atoms are relaxed, and the elastic constants are read from the stresses, in the ground state's own method and magnetic order. The moduli are Hill's means for a dense polycrystal at 0 K. They say how a perfect crystal gives at first, and nothing of when it yields or breaks. Our DFT code, VASP or ABINIT gives the forces and stresses, and our own scripts fit the constants to them. Outside our DFT code they also relax the atoms, and they correct VASP's stress for its cutoff.", "caveats": ["Our PAW files hold the 4f electrons of Tb in the core, as those of a trivalent ion, so its 4f moments and levels are left out unless a method treats that shell by name."]}, "notes": ["VASP strained the relaxed crystal, in AM05."], "values": {"bulk_modulus_in_GPa": null, "shear_modulus_in_GPa": null, "Young's_modulus_in_GPa": null}, "structure": {"cell": {"a": 12.282}, "sites": [["Tb", "24c", 0.125, 0, 0.25], ["Fe", "16a", 0, 0, 0], ["Fe", "24d", 0.375, 0, 0.25], ["O", "96h", 0.0278, 0.0563, 0.6499]], "relaxed_in": "AM05", "starting_structure": "a measured one from the Crystallography Open Database"}, "notes_on_the_results": {"notes": ["Stiffness: no result. A strained cell's calculation didn't finish."]}, "run_times": {"this_calculation": ["The learned potential PET-OMat, finite-difference Hessian to precondition DFT's relaxation, 2 runs (80 atoms): 19 s each on 4 vCPUs (AMD EPYC).", "VASP, AM05 relaxation in a fixed cell for the elastic constants (80 atoms, 5×5×5 k-mesh, spin-polarised, 5 steps): 11 h on 32 vCPUs (AMD EPYC).", "VASP, AM05 relaxation in a fixed cell for the elastic constants, unfinished (80 atoms, 5×5×5 k-mesh, spin-polarised): 13 h on 32 vCPUs (AMD EPYC).", "Together these used 747 vCPU-hours."]}}